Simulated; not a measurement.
{"formula": "RaFeO2Br", "space_group": "Cmcm", "property": "relaxed structure and formation energy", "method": {"name": "r²SCAN+U (U = 2.5 eV on Fe)", "program": "dft", "known_error": "On oxides and halides with a U in our tests, it missed measured formation enthalpies by 0.03 eV per atom and volumes by 1% on average."}, "notes": ["DFT took every step of the relaxation. No distortion of lower symmetry was looked for, except any that an order of spins or orbitals brings, so the crystal may be unstable against one.", "The values with spin–orbit coupling rest on a further run, with no atom moved and the spins started along c. All the others leave it out.", "The hull is built from a list of measured and predicted phases of these elements, in the same method. Most of those were relaxed by a learned potential and then loosely by DFT, which in a few left the potential's cell as it was.", "The energies of the metals with a U, and of O₂, F₂ and Cl₂, each have a shift that is fitted to measured formation enthalpies.", "The formation energy is relative to bcc Ra, Fe's fitted energy, O₂'s fitted energy and solid Br₂.", "Our list of phases has no other structure of this formula, so none was compared.", "Nearly all the compounds of Ra from which the hull is built are copies of like elements' compounds, so a missing competing phase is likelier than usual.", "Radium has no stable isotope, so this crystal is radioactive.", "Its gap is called direct or indirect in the zone of the magnetic cell, which is twice as large as the crystal's primitive cell and folds its bands.", "In our tests on oxides, the gap in r²SCAN with a U missed measured ones by 0.5 eV on average, and was about as often too wide as too narrow.", "r²SCAN+U can choose the wrong magnetic order, or give one to a crystal that really has none."], "caution": "Some of these results are doubtful; see the notes after them.", "structure": {"cell": {"a": 6.34, "b": 13.094, "c": 5.658}, "sites": [["Ra", "4c", 0, 0.1154, 0.25], ["Fe", "4c", 0, 0.5121, 0.25], ["O", "8e", 0.2894, 0, 0], ["Br", "4c", 0, 0.7239, 0.25]], "relaxed_in": "r²SCAN+U (U = 2.5 eV on Fe)", "before_relaxation": {"source": "a guess, made by putting other elements into a known structure and scaling its cell", "space_group": "Cmcm", "cell": {"a": 6.147, "b": 13.733, "c": 5.694}, "sites": [["Ra", "4c", 0, 0.118, 0.25], ["Fe", "4c", 0, 0.4943, 0.25], ["O", "8e", 0.2844, 0, 0], ["Br", "4c", 0, 0.7364, 0.25]]}}, "values": {"formation_energy_eV_per_atom": -2.041, "energy_above_hull_meV_per_atom": 198, "band_gap_eV": 0.75, "gap_is_direct": true, "least_direct_gap_eV": 0.75, "density_g_per_cm3": 5.57, "volume_Å3_per_atom": 23.49, "magnetic_order": "antiferromagnetic", "kind_of_order_is_decided_in_this_method": false, "net_moment_μB_per_formula_unit": 0.0, "formation_energy_with_spin_orbit_eV_per_atom": -2.039, "band_gap_with_spin_orbit_eV": 0.75, "dimensions_of_bonding": 3, "is_polar": false, "nearest_neighbours_Å": {"Fe–O": 1.95, "Fe–Br": 2.77, "Ra–O": 2.77}, "neighbours": {"Ra": "4 O at 2.77 Å, 2 Fe at 3.45 Å and 4 Br (2 at 3.47 and 2 at 3.53 Å)", "Fe": "4 O at 1.95 Å and 1 Br at 2.77 Å [FeO₄Br square pyramid]", "O": "2 Fe at 1.95 Å (94° apart) and 2 Ra at 2.77 Å", "Br": "1 Fe at 2.77 Å and 4 Ra (2 at 3.47 and 2 at 3.53 Å)"}, "shortest_distances_of_other_pairs_Å": {"Fe–Fe": 2.85}, "lowest_mixture_of_other_formulas": [{"formula": "Ra3Fe2O5Br2", "space_group": "I2_13", "share_of_atoms": 0.4, "formation_energy_eV_per_atom": -2.382, "structure_is_by_analogy": true}, {"formula": "RaFe4O7", "space_group": "P6_3/m", "share_of_atoms": 0.4, "formation_energy_eV_per_atom": -1.963, "structure_is_by_analogy": true}, {"formula": "RaBr2", "space_group": "Pnma", "share_of_atoms": 0.2, "formation_energy_eV_per_atom": -2.504, "structure_is_by_analogy": true}], "energy_above_that_mixture_meV_per_atom": 198}, "notes_on_the_results": {"notes": ["Through its 4 O and 4 Br, Ra shares faces with 2 Fe, edges with 6 Ra, and corners with 4 Ra and 6 Fe. Through its 4 O and 1 Br, Fe shares faces with 2 Ra, edges with 2 Fe, and corners with 6 Ra.", "The magnetic order is undecided, since the lowest states are too close to rank with confidence.", "Occupations of the d shells' natural orbitals, out of 1 for each spin, with U = 2.5 eV on Fe: Fe, majority 1.00 × 3, 0.99 × 2 and minority 0.34, 0.14 × 3, 0.11."]}, "run_times": {"relaxation_and_ground_state": ["r²SCAN+U single point, 10 runs: from 23 s (10 atoms, 48 k-points, light settings) to 90 s (10 atoms, 160 k-points, spin-polarised) on 4 vCPUs (Intel Xeon), summing to 9.5 min.", "r²SCAN+U single point, 6 runs (20 atoms, spin-polarised): from 12 s (32 k-points, light settings) to 35 s (80 k-points) on 16 vCPUs (Intel Xeon), summing to 1.9 min.", "r²SCAN+U relaxation, 4 runs (10 atoms, spin-polarised): from 95 s (96 k-points, 5 steps) to 3.1 min (160 k-points, 8 steps) on 16 vCPUs (Intel Xeon), summing to 9.0 min.", "r²SCAN+U search for the lowest filling of the orbitals (10 atoms, 3×3×3 k-mesh, spin-polarised, light settings): 23 s on 4 vCPUs (Intel Xeon).", "r²SCAN+U single point with band energies, 3 runs (20 atoms, spin-polarised): from 48 s (80 k-points, bands at 5 k-points) to 1.9 min (80 k-points, bands at 86 k-points) on 16 vCPUs (Intel Xeon), summing to 3.6 min.", "r²SCAN+U+SOC single point with band energies (20 atoms, 24 k-points, bands at 10 k-points): 3.6 min on 16 vCPUs (Intel Xeon).", "Together these used 5.5 vCPU-hours."]}}